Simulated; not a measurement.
{"formula": "Na3AuIn3O8", "space_group": "C2/m", "property": "band gap", "method": {"name": "HSE06, without phonons or spin–orbit coupling, but for the values that name the coupling", "program": "dft", "known_error": "We have no test on such magnets, and in our tests on 44 magnetic insulators of 3d metals HSE06 missed the measured gap by 0.7 eV on average."}, "notes": ["Whether the gap is direct is judged in the zone of the magnetic cell, which is twice as large as the crystal's primitive cell and folds its bands.", "That is with the moments along c, and is only an estimate, since a magnet's band edges may be other states in the two methods.", "The remaining notes are on the crystal's structure and ground state.", "r²SCAN can choose the wrong magnetic order, or give one to a crystal that really has none."], "values": {"band_gap_eV": 1.72, "gap_type": "indirect", "least_direct_gap_eV": 2.11, "band_gap_with_spin_orbit_eV": 1.7, "sizes_of_the_largest_moments_within_atomic_spheres_μB": {"Au": 0.31, "O": 0.28}}, "structure": {"cell": {"a": 11.325, "b": 6.407, "c": 6.569, "beta": 124.22}, "sites": [["Na", "2a", 0, 0, 0], ["Na", "4e", 0.25, 0.25, 0], ["Au", "2c", 0, 0, 0.5], ["In", "2d", 0, 0.5, 0.5], ["In", "4f", 0.25, 0.25, 0.5], ["O", "4i", 0.2477, 0, 0.7192], ["O", "4i", 0.2661, 0, 0.288], ["O", "8j", 0.0123, 0.2315, 0.3011]], "relaxed_in": "r²SCAN", "starting_structure": "a calculated one from the Alexandria database"}, "ground_state": {"method": "r²SCAN", "program": "dft", "energy_above_hull_meV_per_atom": 67, "band_gap_eV": 0.66, "band_gap_with_spin_orbit_eV": 0.64, "magnetic_order": "antiferromagnetic"}, "notes_on_the_results": {"notes": ["The gap with spin–orbit coupling is HSE06's, less the 0.02 eV that the coupling takes from the gap in r²SCAN on this structure."]}, "run_times": {"this_property": ["HSE06 single point with band energies (30 atoms, 24 k-points, bands at 5 k-points, spin-polarised): 48 s on 16 vCPUs (AMD EPYC)."]}}